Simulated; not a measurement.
{"formula": "LaPO4", "space_group": "P6_222", "property": "surface energy and band edges", "of": {"face": "(2 1 -3 0)", "terminations": ["O (out of LaPO6), with O at 0.57 Å, LaP (out of La2P2O2) at 1.09 Å, O at 1.61 Å, 3 O (out of LaPO6) at 2.33 Å, O at 2.77 Å, O at 2.94 Å, La2P2O (out of La2P2O2) at 3.45 Å and O at 3.98 Å beneath it as cut", "O (out of La2P2O2), with LaPO3 (out of LaPO6) at 1.25 Å, O at 1.71 Å, LaPO2 (out of La2P2O2) at 2.40 Å, O at 3.09 Å, LaPO5 (out of LaPO6) at 3.60 Å and O at 4.08 Å beneath it as cut"]}, "method": {"name": "r²SCAN on a slab, with HSE06 for the band edges that are marked so", "program": "dft", "known_error": "In our tests on ten faces, ionisation energies were on average 0.4 eV off in HSE06 and 0.8 in r²SCAN, and up to 1.1 and 1.7 too low (MgO), and seven faces' affinities 0.3 and 0.4 eV off on average, and up to 0.9 and 1.2; the surface energy is untested."}, "notes": ["The band edges are the crystal's own, and leave out the face's states in the gap, which either side may hold.", "The cut isn't flat, but goes round some atoms.", "The cut breaks 9.7 La–O (2.47 Å) bonds per nm², for the two new faces together.", "The slab's two sides differ, so its energy and stress are their means, and any pair of numbers is in the order of the terminations.", "The slab is bare and stoichiometric. A learned potential (PET-OMat) chose its cut and starting positions, from which r²SCAN relaxed it, with its middle held. A reconstruction may have been missed.", "The remaining notes are on the crystal's structure and ground state.", "A real form can lie above another if it is made at high pressure or temperature. DFT can also misrank two forms, as r²SCAN puts rutile above anatase, and hcp Co above bcc.", "The gap in r²SCAN is typically 20 to 30% too narrow, by our tests."], "values": {"mean_surface_energy_J_per_m2": 0.65, "ionisation_energy_eV": [7.56, 7.58], "electron_affinity_eV": [2.0, 2.02], "ionisation_energy_hse06_eV": [8.39, 8.41], "electron_affinity_hse06_eV": [1.35, 1.37], "filled_surface_states_above_valence_top_eV": 0.44, "empty_surface_states_below_conduction_bottom_eV": 0.34, "mean_tensile_surface_stress_averaged_over_directions_N_per_m": 1.2, "outer_atoms_move_out_from_slab_middle_A": [{"O": -0.09}, {"O": -0.14}]}, "structure": {"cell": {"a": 7.239, "c": 6.464}, "sites": [["La", "3c", 0.5, 0, 0], ["P", "3d", 0.5, 0, 0.5], ["O", "12k", 0.136, 0.4477, 0.3121]], "relaxed_in": "r²SCAN", "starting_structure": "a calculated one from the Materials Project", "slab": {"atoms": 144, "thickness_A": 19.0, "surface_cell": {"a": 6.46, "b": 19.15, "gamma": 90.0}}}, "ground_state": {"method": "r²SCAN", "program": "dft", "energy_above_hull_meV_per_atom": 36, "magnetic_order": "none"}, "notes_on_the_results": {"notes": ["Another cut of this face gives 0.65 J/m², as the mean of its two sides.", "The remaining notes are on the crystal's structure and ground state.", "The crystal lies 36 meV per atom above another structure of this formula, a measured one (COD 9001647) in space group P2_1/c."]}, "run_times": {"this_property": ["The learned potential PET-OMat, first guess at the structure, which DFT may not use (18 atoms): 8 s on 4 vCPUs (AMD EPYC).", "The learned potential PET-OMat, screening and relaxations of candidate slabs, 3 runs (at most 128 atoms): from 3.0 min (1 face) to 8.3 min (13 faces) on 16 vCPUs, summing to 14 min.", "r²SCAN single point, 13 runs (cell with vacuum): from 10 s (36 atoms, 12 k-points) to 5.3 min (144 atoms, 8 k-points) on 16 vCPUs, summing to 23 min.", "r²SCAN single point, 5 runs: from 23 s (18 atoms, 48 k-points) to 40 s (18 atoms, 88 k-points) on 4 vCPUs (Intel Xeon), summing to 2.8 min.", "r²SCAN relaxation in a fixed cell, 8 runs (cell with vacuum): from 29 s (36 atoms, 9 k-points, 6 steps) to 2.5 min (144 atoms, 3 k-points, 6 steps) on 16 vCPUs (Intel Xeon), summing to 11 min.", "r²SCAN single point with band energies, 4 runs (cell with vacuum): from 67 s (54 atoms, 12 k-points, bands at 20 k-points) to 7.0 min (144 atoms, 8 k-points, bands at 11 k-points) on 16 vCPUs, summing to 15 min.", "r²SCAN single point with band energies, 2 runs (18 atoms, bands at 1 k-point): 9 s (3×3×3 k-mesh) and 12 s (36 k-points) on 4 vCPUs (Intel Xeon).", "HSE06 single point with band energies (18 atoms, 3×3×3 k-mesh, bands at 4 k-points): 17 s on 16 vCPUs (AMD EPYC).", "HSE06 single point, 4 runs (cell with vacuum): from 31 s (36 atoms, 4 k-points) to 2.0 min (90 atoms, 2 k-points) on 16 vCPUs (Intel Xeon), summing to 5.3 min.", "Together these used 19 vCPU-hours.", "These runs were for 4 cuts of its faces together."]}}